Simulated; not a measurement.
{"formula": "Al2Mo3O12", "space_group": "Pbcn", "property": "Seebeck coefficient against doping and temperature", "of": {"carriers": "electrons"}, "method": {"name": "Boltzmann equation at a constant relaxation time, on HSE06's bands without spin–orbit coupling, as our own script fitted them to its levels and r²SCAN's", "program": "The DFT code and BoltzTraP2 26.3.1", "known_error": "In our only tests with gaps over 1 eV in r²SCAN, on three oxides and TiCoSb, whose gaps reach 2.2 eV, it fell short of all 14 measured coefficients, typically by a third. Those tests were with spin–orbit coupling. Our checks add no k-points between the lines that a note describes, so a value can occasionally be off by several times what they show, above all where many bands cross near an edge, as in a supercell."}, "notes": ["Each mass is that of one parabolic band with as many electrons and the same conductivity or Seebeck coefficient.", "The values without an axis are for grains of all orientations side by side.", "While one sign of carrier conducts, the coefficient depends on how the relaxation time changes with energy, and not on its length. The second set of values has scattering in proportion to the density of states, which in doped crystals missed measurements by more, nearly always falling short, and sometimes had the wrong sign.", "Doping only moves the Fermi level in the static crystal's bands, which is crude at 10²¹ per cm³. Phonon drag and polarons are left out, and whether the crystal can be so doped or so heated isn't calculated.", "The remaining notes are on the crystal's structure and ground state.", "In a wide-gap oxide of Ti, V, Nb, Ta, Mo or W, the gap in r²SCAN is typically 0 to 15% below the measured edge of absorption, by our tests."], "caution": "Some of these results are doubtful; see the notes after them.", "values": {"net_doping_per_cm3": [1e+18, 1e+19, 1e+20, 1e+21], "seebeck_coefficient_microvolt_per_K": {"300 K": [-741, -543, -345, -155], "600 K": [-809, -610, -412, -215], "900 K": [-841, -643, -444, -246]}, "seebeck_coefficient_with_scattering_by_density_of_states_microvolt_per_K": {"300 K": [-696, -498, -300, -110], "600 K": [-785, -587, -389, -197], "900 K": [-834, -635, -437, -242]}, "seebeck_coefficient_by_axis_microvolt_per_K": {"a": {"300 K": [null, null, null, null], "600 K": [null, null, null, null], "900 K": [null, null, null, null]}, "b": {"300 K": [-731, -533, -335, -140], "600 K": [-792, -593, -395, -197], "900 K": [-825, -626, -428, -229]}, "c": {"300 K": [-766, -568, -370, -181], "600 K": [-828, -629, -431, -233], "900 K": [-853, -654, -456, -257]}}, "conductivity_over_relaxation_time_1e18_per_ohm_m_s": {"300 K": [0.0031, 0.031, 0.31, 2.6], "600 K": [0.0018, 0.018, 0.18, 1.6], "900 K": [0.0013, 0.013, 0.13, 1.2]}, "conductivity_over_relaxation_time_by_axis_1e18_per_ohm_m_s": {"a": {"300 K": [null, null, null, null], "600 K": [null, null, null, null], "900 K": [null, null, null, null]}, "b": {"300 K": [0.0049, 0.049, 0.48, 4.0], "600 K": [0.0026, 0.025, 0.25, 2.2], "900 K": [0.0017, 0.017, 0.17, 1.5]}, "c": {"300 K": [0.0028, 0.028, 0.28, 2.6], "600 K": [0.002, 0.02, 0.2, 1.9], "900 K": [0.0015, 0.015, 0.15, 1.5]}}, "fermi_level_above_the_conduction_band_bottom_eV": {"300 K": [-0.17, -0.11, -0.05, 0.02], "600 K": [-0.4, -0.28, -0.16, -0.04], "900 K": [-0.64, -0.46, -0.29, -0.1]}, "conductivity_mass_in_electron_masses": {"300 K": [9.0, 9.0, 9.1, 11], "600 K": [15, 16, 16, 17], "900 K": [21, 21, 22, 23]}, "seebeck_mass_in_electron_masses": {"300 K": [6.8, 6.8, 6.8, 6.4], "600 K": [5.7, 5.7, 5.7, 5.5], "900 K": [4.9, 4.9, 4.9, 4.7]}, "highest_power_factor_over_relaxation_time_1e10_W_per_m_K2_s": {"300 K": 6.4, "600 K": 7.6, "900 K": 7.4}, "doping_at_that_power_factor_per_cm3": {"300 K": 7e+20, "600 K": 1e+21, "900 K": 1e+21}, "seebeck_coefficient_at_that_power_factor_microvolt_per_K": {"300 K": -185, "600 K": -215, "900 K": -246}, "gap_of_these_bands_eV": 5.29}, "structure": {"cell": {"a": 12.541, "b": 9.048, "c": 9.13}, "sites": [["Al", "8d", 0.1195, 0.2502, 0.0356], ["Mo", "4c", 0, 0.5242, 0.25], ["Mo", "8d", 0.1452, 0.1019, 0.3799], ["O", "8d", 0.0208, 0.1796, 0.4239], ["O", "8d", 0.0628, 0.3652, 0.8825], ["O", "8d", 0.0965, 0.4102, 0.1667], ["O", "8d", 0.1401, 0.0906, 0.9069], ["O", "8d", 0.1722, 0.1365, 0.1935], ["O", "8d", 0.2439, 0.1802, 0.4929]], "relaxed_in": "r²SCAN", "starting_structure": "a calculated one from the Materials Project"}, "ground_state": {"method": "r²SCAN", "program": "dft", "energy_above_hull_meV_per_atom": 0, "magnetic_order": "none"}, "notes_on_the_results": {"notes": ["The electrons are so heavy that they may hop rather than move in bands, which the calculation assumes.", "The bands are r²SCAN's, corrected by a fit to HSE06's own levels at 28 k-points. Near the edges the fit misses a point that is left out of it by about 1 meV, on average.", "The bands have a gap of 5.29 eV, against a gap of 4.22 eV in r²SCAN.", "These bands leave out spin–orbit coupling, which in so large a cell could need more than the 108 GiB of memory that we gave a run. It would change the coefficient wherever it splits or moves a band's edge. In the DFT code's r²SCAN, the bands have a gap of 4.22 eV with it, and a gap of 4.22 eV without.", "The sums count the calculated bands' states within 1.2 eV of the band edges, with BoltzTraP2's limit on the Fermi function's argument (fd._FD_XMAX) set to 60. For the second set, our script finds the mean squared velocity at each energy in bins of 0.005 meV, on up to eight randomly shifted k-meshes.", "BoltzTraP2 interpolated the bands from 144 k-points that symmetry leaves distinct, and misses further points near the edges by about 3 meV. The crystal's lattice planes lie up to 12.5 Å apart, so each k-point near a band edge was put on a line of 16 across the zone, at right angles to those planes. As a check, the sums were repeated with lines of half as many, and with a Fourier series that is smoother from one line to the next, each time with other random shifts. That changes the given tables of Seebeck coefficients and conductivities by 4% or less, with a coefficient's size taken as at least 86 μV/K and at most 500. Any that it changes by over 5%, or doesn't give, is null, as is an axis's coefficient wherever its conductivity is. So is any mass or power factor that rests on one, or itself changes by over 10%, or whose best doping isn't settled.", "The highest power factor is sought among the dopings of 10¹⁷ to 10²¹ per cm³ that give the coefficient the carriers' own sign, and leave the Fermi level within 0.5 eV of the gap. At 600 and 900 K it is still rising at one of those limits."]}, "run_times": {"this_property": ["r²SCAN single point with band energies, 3 runs (68 atoms, 8 k-points): from 17 s (bands at 4 k-points) to 48 s (bands at 45 k-points) on 16 vCPUs (AMD EPYC), summing to 87 s.", "Gaussian-process model of a hybrid's correction to the bands, 3 runs: 1 s each on 4 vCPUs, summing to 3 s.", "HSE06 single point with band energies, 4 runs (68 atoms, 4 k-points, bands at 6 k-points, light settings): 34 to 43 s each on 32 vCPUs (AMD EPYC), summing to 2.6 min.", "r²SCAN single point with band energies, 3 runs (68 atoms, 8 k-points): from 46 s (bands at 41 k-points) to 65 s (bands at 42 k-points) on 16 vCPUs (Intel Xeon), summing to 2.7 min.", "BoltzTraP2, band interpolation and Boltzmann transport, 3 runs (68 atoms, 68 bands): from 40 s (80 irreducible k-points) to 49 s (144 irreducible k-points) on 4 vCPUs (AMD EPYC), summing to 2.2 min.", "Together these used 2.6 vCPU-hours."]}}